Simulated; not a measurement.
{"formula": "C10H7NO2", "space_group": "P-1", "property": "orbital make-up of the electronic states", "method": {"name": "r²SCAN+rVV10, with Löwdin's projections of the states", "program": "our DFT code", "known_error": "In our tests on 61 crystals, our DFT code and VASP agreed within 0.05 eV on a centre and 1 point on a share nine times in ten, but another choice of orbitals often changes a share by 10 to 60% of itself, and typically moves a centre by 0.1 eV, or by 0.3 for an early metal's d and 0.7 for a metal's p."}, "notes": ["Our DFT code projects the states on free atoms' orbitals, made orthogonal by Löwdin's method, and our own script averages over energy, so counts and shares are approximate.", "A shell's centre is the mean energy of the middle 80% of its filled states, over all its element's atoms, and its marks are the means around their 10% and 90% points. Its count includes its share of the bonds, so a formally empty shell has one too.", "What a shell has below the lowest energy that is counted, as in the 2s bands of N, O and F, is left out, so its count can be short.", "Energies are from the valence-band top, and states are counted down to −12 eV. A shell may have gaps between its marks, so its centre is a mean and needn't be a level. Weight in a distant band can pull a mark far out, and the centre too.", "The shares of the highest filled and the lowest empty state are means over any states that are degenerate with them. Those within 0.3 eV can differ, since a flatter band nearby can outweigh that state.", "The rest of the states lies in shells that aren't named, such as most elements' outer s, or in no orbital, as between the atoms."], "caution": "The crystal's structure or ground state is in some doubt; see the notes after the results.", "structure": {"cell": {"a": 5.388, "b": 7.044, "c": 10.239, "alpha": 85.42, "beta": 83.71, "gamma": 81.76}, "sites": [["C", "2i", 0.0163, 0.3319, 0.1427], ["C", "2i", 0.0418, 0.2706, 0.3781], ["C", "2i", 0.0813, 0.8244, 0.1912], ["C", "2i", 0.1342, 0.1642, 0.6119], ["C", "2i", 0.1499, 0.2551, 0.2471], ["C", "2i", 0.1775, 0.0788, 0.8145], ["C", "2i", 0.1928, 0.1833, 0.48], ["C", "2i", 0.2043, 0.632, 0.5994], ["C", "2i", 0.2268, 0.5719, 0.8334], ["C", "2i", 0.3348, 0.553, 0.7044], ["H", "2i", 0.1003, 0.3153, 0.0426], ["H", "2i", 0.2562, 0.0159, 0.9035], ["H", "2i", 0.2916, 0.619, 0.4997], ["H", "2i", 0.3389, 0.179, 0.2297], ["H", "2i", 0.3345, 0.5136, 0.9143], ["H", "2i", 0.3821, 0.1187, 0.4471], ["H", "2i", 0.5232, 0.4762, 0.6873], ["O", "2i", 0.0961, 0.7712, 0.3241], ["O", "2i", 0.2572, 0.791, 0.1091], ["N", "2i", 0.2985, 0.0736, 0.6979]], "relaxed_in": "r²SCAN+rVV10", "starting_structure": "a measured one from the Crystallography Open Database"}, "values": {"filled_shells": {"C 2p": {"electrons_per_atom": 2.6, "centre_eV": -5.0, "lower_mark_eV": -9.7, "upper_mark_eV": -1.1}, "H 1s": {"electrons_per_atom": 0.7, "centre_eV": -5.86, "lower_mark_eV": -9.7, "upper_mark_eV": -3.1}, "O 2p": {"electrons_per_atom": 4.4, "centre_eV": -4.73, "lower_mark_eV": -9.3, "upper_mark_eV": -1.4}, "N 2p": {"electrons_per_atom": 3.5, "centre_eV": -4.19, "lower_mark_eV": -9.3, "upper_mark_eV": -1.5}}, "shares_within_0.3_eV_of_the_valence_band_top_percent": {"C 2p": 87, "O 2p": 11, "the rest": 1}, "shares_within_0.3_eV_of_the_conduction_band_bottom_percent": {"C 2p": 71, "N 2p": 15, "O 2p": 11, "the rest": 2}, "shares_of_the_highest_filled_state_percent": {"C 2p": 89, "O 2p": 10, "the rest": 1}, "shares_of_the_lowest_empty_state_percent": {"C 2p": 73, "N 2p": 14, "O 2p": 11, "the rest": 2}}, "ground_state": {"method": "r²SCAN+rVV10", "program": "our DFT code", "energy_above_hull_meV_per_atom": 269, "magnetic_order": "none"}, "notes_on_the_results": {"notes": ["The remaining notes are on the crystal's structure and ground state.", "Its volume ends 7% smaller than in the measured structure from which it began. The calculation leaves out thermal and zero-point expansion.", "In our tests on crystals of molecules, so narrow a gap in r²SCAN+rVV10 was typically 25 to 40% narrower than HSE06's, which may itself be too narrow."]}, "run_times": {"this_property": ["Our DFT code, r²SCAN+rVV10 single point with density of states (40 atoms, 60 k-points, 528-point k-mesh for the density of states): 85 s on 16 vCPUs (Intel Xeon)."]}}